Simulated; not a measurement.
{"material": "Fddd TiGe₂(111) on I4/mcm Cr₅B₃(112)", "family": "joints between two conductors", "design": {"substrate": "Cr5B3", "film": "TiGe2", "fit": 1}, "method": "One abrupt interface between two stoichiometric slabs in vacuum, at 0 K, with the film strained to the substrate. Indices are on the axes of each space group's standard setting. Each crystal was relaxed beforehand in r²SCAN+rVV10 in VASP. The learned potential PET-MAD ranked its faces and endings, and with D3 chose the arrangement, and but for magnetic metals and some other magnets set the film's thinning and inner displacements and each slab's far face, which DFT holds as they are. r²SCAN+rVV10 in our DFT code (PAW, 480 eV, dipole correction) relaxed up to 6 Å on each side of the interface, and the same atoms of each slab alone, for up to three pairs of endings. The values are those of the pair with the highest work of separation less the cost of its two cuts, which is the potential's less what the bare slabs gain in DFT.", "check_against_measurements": {"summary": "The works were compared with published values for 30 pairs. The 6 pairs of solid elements, whose values rest on estimated surface energies, were 0.27 J/m² off (root mean square), but the 24 of a metal on a carbide, nitride or boride, mostly measured as liquid drops and then raised by 28% (the median by which the solid metals' calculated surface energies exceed their liquids' measured surface tensions), were 1.3 J/m² too high on average, and their differences hardly beat predicting none (1.15 against 1.26 J/m²). The work functions of 41 faces, nearly all of elements, were 0.31 eV off, and 0.11 eV too low on average. Works between other compounds, and the distance, are unchecked. About a fifth of the library was added after this comparison: most of its magnets, ordered alloys and semimetals, every crystal of over 24 atoms, and those with Pr, Nd or a noble gas.", "properties": {"work of separation": {"bar": "missed, with an error in a change of 1.18 J/m², against a bar of 0.45 and 1.44 for predicting no change", "least_change_taken_as_resolved": "1.45 J/m²"}, "contact potential": {"bar": "missed, with an error in a change of 0.41 eV, against a bar of 0.30 and 0.82 for predicting no change", "least_change_taken_as_resolved": "0.45 eV"}}}, "warnings": ["Nothing tests how far the two crystals would react in time, or whether this interface could be grown. Other faces, endings or oxygen contents can give very different values."], "caution": "Some of these results are doubtful; see the notes after them.", "substrate": {"formula": "Cr5B3", "space_group": "I4/mcm", "lattice_lengths_A": [5.404, 5.404, 9.836], "face": "(112)", "cells_in_the_ending": 1, "outer_planes_before_relaxing": "Cr₂B, Cr at 0.4 Å, Cr₂ at 0.8 Å, Cr₃ at 1.3 Å", "on_the_relaxed_bare_face": "each element's outermost atom lies at a depth of 0.0 Å for B and 0.4 Å for Cr", "bare_work_function_eV": 5.02}, "film": {"formula": "TiGe2", "space_group": "Fddd", "lattice_lengths_A": [5.016, 8.589, 8.74], "face": "(111)", "cells_in_the_ending": 1, "outer_planes_before_relaxing": "Ge, Ge at 1.0 Å, Ti at 1.3 Å, Ti at 2.3 Å", "on_the_relaxed_bare_face": "each element's outermost atom lies at a depth of 0.0 Å for Ge and 1.1 Å for Ti", "note": "The lattice lengths are the unstrained crystal's, and the bare levels the strained film's.", "bare_work_function_eV": 4.42}, "fit": "2 cells of TiGe₂(111) on 1 of Cr₅B₃(112), with [01-1] along [11-1], in 47.6 Å² and 100 atoms; the film is strained by +1.8% and −3.5% in the plane and +0.9% along its normal", "values": {"work_of_separation_J_per_m2": 4.13, "shortest_distance_across_A": 2.25, "contact_potential_eV": -0.59}, "standard_errors": {}, "definitions": {"work_of_separation_J_per_m2": "The energy to part the interface into two relaxed slabs, with the film still strained.", "shortest_distance_across_A": "The shortest distance between an atom of the substrate and one of the film.", "contact_potential_eV": "The film's work function less the substrate's, on the bare faces that join."}, "search": ["the learned potential PET-MAD, with D3's dispersion, relaxed 48 placings of 3 pairs of endings, and has a work of separation of 4.14 J/m² for this one", "Cr₅B₃ ends, before relaxing and in one cell of its face, in Cr₂B, Cr at 0.4 Å, Cr₂ at 0.8 Å, Cr₃ at 1.3 Å", "TiGe₂ ends, before relaxing and in one cell of its face, in Ge, Ge at 1.0 Å, Ti at 1.3 Å, Ti at 2.3 Å"], "other_endings": ["in the same DFT with Cr₅B₃ ending in Cr₂, Cr₃ at 0.6 Å, B at 0.8 Å, CrB₄ at 1.5 Å, which ranks 0.58 J/m² behind: contact potential +0.47 eV and work of separation 3.60 J/m², with a bare work function of 3.95 eV for Cr₅B₃ and Ge–B nearest across (its joined cell's furthest atom, of Ge, moved 1.38 Å; less sure, for a rearranged joined cell)", "in the same DFT with Cr₅B₃ ending in CrB₄, Cr at 0.3 Å, Cr₂B at 1.0 Å, Cr at 1.3 Å, which ranks 1.44 J/m² behind: contact potential −0.80 eV and work of separation 2.68 J/m², with a bare work function of 5.22 eV for Cr₅B₃ and Ge–B nearest across (its joined cell's furthest atom, of Ge, moved 1.09 Å)"], "bonding": "shortest distance across 2.25 Å (Ge–B, the film's atom first); contacts within 1.17 times their covalent radii and 0.7 Å of both atoms' shortest: Ge–B 2.1 per nm² at 2.25 Å, Ge–Cr 31.5 per nm² at 2.31–2.84 Å, Ti–Cr 10.5 per nm² at 2.73–3.08 Å, Ti–B 2.1 per nm² at 2.81 Å", "structure": {"cell_A": [[6.228, 0.0, 0.0], [0.0, 7.643, 0.0], [0.0, 0.0, 36.0]], "symbols": "Cr B B B B Cr B Cr Cr Cr Cr Cr Cr Cr Cr B Cr B B B B Cr B Cr Cr Cr Cr Cr Cr Cr Cr B Cr B B B B Cr B Cr Cr Cr Cr Cr Cr Cr Cr B Cr B B B B Cr B Cr Cr Cr Cr Cr Cr Cr Cr B Ge Ge Ti Ti Ge Ge Ge Ge Ti Ti Ge Ge Ge Ge Ti Ti Ge Ge Ge Ge Ti Ti Ge Ge Ge Ge Ti Ti Ge Ge Ge Ge Ti Ti Ge Ge", "substrate_atoms": 64, "positions_from_the_learned_potential_A": [[2.36, 1.91, 6.6], [1.19, 0.1, 6.75], [1.19, 3.73, 6.75], [4.27, 1.08, 6.5], [4.27, 2.75, 6.5], [0.01, 1.91, 6.79], [4.81, 5.73, 7.22], [3.17, 7.07, 7.36], [3.17, 4.39, 7.35], [0.84, 5.73, 7.58], [5.49, 3.86, 7.84], [5.49, 7.61, 7.84], [3.94, 1.91, 8.48], [1.57, 0.62, 8.74], [1.57, 3.2, 8.74], [6.05, 1.91, 8.84], [4.67, 5.73, 9.37], [3.52, 3.83, 9.5], [3.52, 7.63, 9.5], [0.38, 4.83, 9.49], [0.38, 6.63, 9.49], [2.34, 5.73, 9.65], [0.92, 1.91, 10.27], [5.46, 3.25, 10.38], [5.46, 0.58, 10.38], [3.08, 1.91, 10.63], [1.54, 7.64, 11.04], [1.54, 3.83, 11.04], [0.03, 5.73, 11.43], [3.85, 4.42, 11.64], [3.85, 7.04, 11.64], [2.16, 5.73, 11.82], [0.77, 1.91, 12.38], [5.83, 0.0, 12.53], [5.83, 3.82, 12.53], [2.71, 1.01, 12.53], [2.71, 2.81, 12.53], [4.65, 1.91, 12.67], [3.25, 5.73, 13.24], [1.56, 7.04, 13.42], [1.56, 4.42, 13.41], [5.38, 5.73, 13.63], [3.88, 3.83, 14.02], [3.88, 7.64, 14.03], [2.34, 1.9, 14.43], [6.17, 0.6, 14.67], [6.17, 3.21, 14.66], [4.48, 1.9, 14.81], [3.09, 5.75, 15.39], [1.89, 3.82, 15.51], [1.89, 7.64, 15.56], [5.06, 4.83, 15.55], [5.05, 6.64, 15.55], [0.74, 5.74, 15.71], [5.53, 1.91, 16.31], [3.87, 3.24, 16.3], [3.87, 0.58, 16.37], [1.37, 1.91, 16.54], [0.02, 0.01, 17.11], [0.05, 3.8, 17.09], [4.67, 5.73, 17.42], [2.32, 4.52, 17.5], [2.25, 7.05, 17.65], [0.59, 5.75, 17.91], [1.31, 3.03, 29.5], [4.98, 2.84, 28.85], [6.11, 5.13, 28.41], [3.09, 4.35, 27.55], [0.96, 2.86, 27.03], [1.05, 5.88, 26.22], [5.14, 4.4, 25.87], [2.1, 3.59, 24.85], [6.21, 2.1, 24.56], [0.01, 5.07, 23.63], [4.18, 3.54, 23.31], [1.05, 2.66, 22.29], [2.06, 5.06, 22.05], [5.22, 4.44, 21.17], [0.03, 6.67, 20.41], [0.23, 1.86, 19.51], [1.0, 4.32, 19.56], [4.5, 3.67, 18.72], [4.43, 6.85, 29.5], [1.86, 6.66, 28.85], [3.0, 1.31, 28.41], [6.2, 0.53, 27.55], [4.07, 6.68, 27.03], [4.16, 2.06, 26.22], [2.03, 0.58, 25.87], [5.21, 7.41, 24.85], [3.09, 5.93, 24.56], [3.13, 1.23, 23.57], [1.03, 7.4, 23.15], [4.15, 6.67, 22.25], [5.13, 1.3, 21.74], [2.18, 0.4, 20.74], [3.1, 2.88, 20.76], [3.21, 5.72, 19.84], [4.49, 0.1, 18.85], [2.75, 1.89, 18.39]], "relaxed_positions_A": [[2.36, 1.91, 6.6], [1.19, 0.1, 6.75], [1.19, 3.73, 6.75], [4.27, 1.08, 6.5], [4.27, 2.75, 6.5], [0.01, 1.91, 6.79], [4.81, 5.73, 7.22], [3.17, 7.07, 7.36], [3.17, 4.39, 7.35], [0.84, 5.73, 7.58], [5.49, 3.86, 7.84], [5.49, 7.61, 7.84], [3.94, 1.91, 8.48], [1.57, 0.62, 8.74], [1.57, 3.2, 8.74], [6.05, 1.91, 8.84], [4.67, 5.73, 9.37], [3.52, 3.83, 9.5], [3.52, 7.63, 9.5], [0.38, 4.83, 9.49], [0.38, 6.63, 9.49], [2.34, 5.73, 9.65], [0.92, 1.91, 10.27], [5.46, 3.25, 10.38], [5.46, 0.58, 10.38], [3.08, 1.91, 10.63], [1.54, 7.64, 11.04], [1.54, 3.83, 11.04], [0.03, 5.73, 11.43], [3.85, 4.42, 11.64], [3.85, 7.04, 11.64], [2.16, 5.73, 11.82], [0.77, 1.91, 12.38], [5.83, 0.0, 12.53], [5.83, 3.82, 12.53], [2.71, 1.01, 12.53], [2.71, 2.81, 12.53], [4.65, 1.91, 12.68], [3.27, 5.73, 13.24], [1.58, 7.04, 13.42], [1.58, 4.43, 13.41], [5.39, 5.73, 13.65], [3.89, 3.82, 14.02], [3.89, 7.64, 14.03], [2.35, 1.9, 14.43], [6.18, 0.6, 14.68], [6.18, 3.22, 14.68], [4.5, 1.9, 14.83], [3.11, 5.74, 15.4], [1.9, 3.82, 15.53], [1.91, 7.64, 15.57], [5.07, 4.83, 15.57], [5.06, 6.64, 15.57], [0.75, 5.74, 15.7], [5.55, 1.91, 16.38], [3.89, 3.24, 16.31], [3.88, 0.58, 16.38], [1.39, 1.92, 16.57], [0.05, 0.02, 17.13], [0.06, 3.8, 17.12], [4.69, 5.74, 17.43], [2.34, 4.54, 17.53], [2.28, 7.03, 17.65], [0.61, 5.75, 17.91], [1.31, 3.01, 29.53], [4.98, 2.82, 28.89], [6.12, 5.12, 28.45], [3.09, 4.33, 27.58], [0.96, 2.85, 27.07], [1.05, 5.86, 26.26], [5.14, 4.38, 25.9], [2.1, 3.58, 24.89], [6.21, 2.09, 24.59], [0.03, 5.06, 23.65], [4.2, 3.54, 23.33], [1.09, 2.68, 22.33], [2.09, 5.07, 22.07], [5.25, 4.41, 21.17], [0.06, 6.65, 20.52], [0.28, 1.89, 19.53], [1.06, 4.32, 19.58], [4.51, 3.68, 18.73], [4.43, 6.84, 29.53], [1.86, 6.65, 28.89], [3.0, 1.3, 28.45], [6.2, 0.51, 27.58], [4.07, 6.67, 27.07], [4.16, 2.04, 26.26], [2.03, 0.56, 25.9], [5.21, 7.4, 24.89], [3.09, 5.91, 24.59], [3.16, 1.23, 23.59], [1.05, 7.42, 23.21], [4.2, 6.65, 22.29], [5.2, 1.29, 21.8], [2.19, 0.42, 20.85], [3.13, 2.87, 20.77], [3.23, 5.73, 19.85], [4.55, 0.09, 18.88], [2.79, 1.87, 18.41]], "largest_force_eV_per_A": 0.021}, "notes_on_the_results": {"warnings": ["The joined cell has rearranged, moving an atom of Ge in TiGe₂ by 2.7 Å, and another search could end elsewhere."]}, "run_times": ["structure search with the learned potential PET-MAD and D3 (100 atoms): 232 s on 16 vCPUs (Intel Xeon).", "r²SCAN+rVV10 relaxation of a slab in our DFT code, 7 runs (36 to 100 atoms): 47 to 202 s each on 16 vCPUs (AMD EPYC, Intel Xeon).", "r²SCAN+rVV10 single point of a slab in our DFT code, 7 runs (36 to 100 atoms): 23 to 200 s each on 16 vCPUs (AMD EPYC)."]}